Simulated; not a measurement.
{"formula": "CeIn3Cl6", "space_group": "P2_1/c", "property": "magnetic ordering temperature, exchange couplings and magnons", "method": {"name": "r²SCAN+U (U = 1 eV on Ce) fit to collinear orders' energies, with a classical Monte Carlo", "program": "The DFT code and UppASD 6.0.2", "known_error": "Our tests had too few crystals with such spins to give its error."}, "notes": ["These values belong to the calculated collinear order, which may well not be the real one, and another order would have others.", "The couplings are from the energies of collinear orders, with the relaxed crystal held. 13 runs were made, in cells of up to 40 atoms. The k-meshes have 8 to 16 points.", "The remaining notes are on the crystal's structure and ground state.", "In our tests on UO₂, CeO₂ and CeF₃, the gap in r²SCAN+U was about 1 to 3 eV too narrow (against the measured gaps in Chen and Kaltsoyannis, J. Phys. Chem. C 126, 11426, 2022; Lukens et al., Chemical Science, 2023; and Itoh et al., Journal of Luminescence, 2009).", "r²SCAN+U can choose the wrong magnetic order, or give one to a crystal that really has none."], "caution": "Some of these results are doubtful; see the notes after them.", "values": {"curie_temperature_K": null}, "structure": {"cell": {"a": 7.308, "b": 8.44, "c": 12.306, "beta": 120.59}, "sites": [["Ce", "2a", 0, 0, 0], ["In", "2d", 0.5, 0, 0.5], ["In", "4e", 0.2984, 0.0733, 0.765], ["Cl", "4e", 0.0808, 0.0709, 0.2407], ["Cl", "4e", 0.2382, 0.726, 0.0837], ["Cl", "4e", 0.3641, 0.1554, 0.0388]], "relaxed_in": "r²SCAN+U (U = 1 eV on Ce)", "starting_structure": "a calculated one from the Alexandria database"}, "ground_state": {"method": "r²SCAN+U", "program": "dft", "energy_above_hull_meV_per_atom": 41, "magnetic_order": "ferromagnetic", "kind_of_order_is_decided_in_this_method": false}, "notes_on_the_results": {"notes": ["The fit is too poor for any of the figures below to be given as a value. Such a misfit comes from couplings of more than two spins, from orbitals that are filled differently in different orders, or from longer couplings than could be fitted.", "They are fitted to E = −Σ J e·e over pairs of unit vectors, so a positive J favours parallel spins. There are 4 couplings, out to 8.4 Å, which take in those of longer bonds. Of the couplings, 3 are too small to tell from none, and taken as none. The fit misses the energies by 0.00 meV per spin, where those energies span 0.02 meV per spin. The spins are Ce 1.0 μB, by the orders' net moments. Spin–orbit coupling is left out, and the functional describes the f moments of Ce badly, so what follows may be far from the truth.", "No coupling reaches 0.01 meV, so its spins are as good as free, and there are no values.", "The remaining notes are on the crystal's structure and ground state.", "The magnetic order is undecided, since the lowest states are too close to rank with confidence. The spins lie 7.3 Å or more apart and hardly couple, so they would be paramagnetic at all but the lowest temperatures."]}, "run_times": {"this_property": ["r²SCAN+U single point, 12 runs (spin-polarised): from 40 s to 2.1 min (both of those: 40 atoms, 8 k-points) on 16 vCPUs, summing to 17 min.", "r²SCAN+U single point (20 atoms, 16 k-points, spin-polarised): 2.0 min on 4 vCPUs (Intel Xeon).", "Together these used 4.7 vCPU-hours."]}}